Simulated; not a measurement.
{"formula": "Tl2CeP2S7", "space_group": "P2_1/c", "property": "relaxed structure and ground state", "method": {"name": "PBEsol", "program": "dft", "in_general": "The crystal is relaxed with density functional theory in a plane-wave PAW code, using PBEsol, a GGA functional, with spin. DFT starts from a learned potential's guess (PET-MAD or PET-OMat) where that lies near the starting structure, and from the starting structure too where the guess goes far. A few collinear magnetic orders are tried wherever a moment survives, and the relaxation keeps the starting symmetry unless such an order lowers it. All this is at 0 K, for perfectly ordered crystals, without zero-point energy, spin–orbit coupling, a Hubbard U or long-range dispersion forces.", "caveats": ["The ground state's runs didn't search the filling of the open d or f shell, so a state of lower energy, perhaps with a gap, may have been missed."]}, "notes": ["Ce's 4f electrons are in the valence. Functionals often place such levels poorly, and we haven't tested PBEsol on them."], "caution": "Some of these results are doubtful; see the notes after them.", "structure": {"cell": {"a": 9.224, "b": 6.662, "c": 20.361, "beta": 108.53}, "sites": [["Tl", "4e", 0.1876, 0.0248, 0.3201], ["Tl", "4e", 0.244, 0.5248, 0.4918], ["Ce", "4e", 0.338, 0.0301, 0.6511], ["P", "4e", 0.0317, 0.0092, 0.4525], ["P", "4e", 0.4333, 0.5104, 0.3332], ["S", "4e", 0.0518, 0.2449, 0.6017], ["S", "4e", 0.0799, 0.7522, 0.0997], ["S", "4e", 0.2189, 0.0103, 0.7643], ["S", "4e", 0.2621, 0.0273, 0.4887], ["S", "4e", 0.4121, 0.0657, 0.2193], ["S", "4e", 0.4522, 0.7464, 0.3997], ["S", "4e", 0.4838, 0.2418, 0.8945]], "relaxed_in": "PBEsol", "starting_structure": "a measured one from the Crystallography Open Database", "before_relaxation": {"space_group": "P2_1/c", "cell": {"a": 9.27, "b": 6.675, "c": 20.486, "beta": 108.41}, "sites": [["Tl", "4e", 0.1752, 0.008, 0.313], ["Tl", "4e", 0.2458, 0.5123, 0.4899], ["Ce", "4e", 0.3383, 0.0226, 0.6518], ["P", "4e", 0.0329, 0.0063, 0.4533], ["P", "4e", 0.4324, 0.5118, 0.3349], ["S", "4e", 0.0519, 0.2447, 0.6005], ["S", "4e", 0.0733, 0.7485, 0.0998], ["S", "4e", 0.2194, 0.0004, 0.7659], ["S", "4e", 0.2609, 0.0204, 0.4885], ["S", "4e", 0.4106, 0.0529, 0.2159], ["S", "4e", 0.4497, 0.7477, 0.3991], ["S", "4e", 0.4736, 0.238, 0.8943]]}}, "values": {"volume_Å3_per_atom": 24.71, "density_g_per_cm3": 4.68, "formation_energy_eV_per_atom": -0.727, "band_gap_eV": 0.0, "magnetic_order": "ferromagnetic", "net_spin_moment_μB_per_formula_unit": 1.0, "largest_atomic_spin_moment_μB": 0.91}, "measured": ["Measured at 175 K: a = 9.270 Å, b = 6.675 Å, c = 20.486 Å and β = 108.41° (McGuire et al., Chemistry of Materials, 2005; COD 4000520). The relaxed volume is 1.4% smaller. In the measured cell, the relaxed fractional coordinates put every atom within 0.20 Å of its measured place."], "notes_on_the_results": {"notes": ["Relaxed Tl₂CeP₂S₇: space group P2_1/c, 48 atoms in the primitive cell, 24.71 Å³ per atom, 4.68 g/cm³", "Neighbours: Tl1 has 9 S at 3.08 to 3.78 Å [1 more S at 4.49 Å]. Tl2 has 10 S at 3.17 to 3.84 Å [1 more S at 4.43 Å]. Ce has 8 S at 2.85 to 3.15 Å. P1 has 3 S (1 at 2.02 and 2 at 2.03 Å) and 1 P at 2.19 Å. P2 has 4 S at 2.03 to 2.07 Å. S1 has 1 P at 2.03 Å, 1 Ce at 2.89 Å and 3 Tl (1 at 3.18, 1 at 3.59 and 1 at 3.76 Å). S2, S4 and S6 have 1 P at 2.02 to 2.05 Å, 1 Ce at 2.88 to 3.15 Å and 3 Tl at 3.08 to 3.69 Å. S3 has 1 P at 2.03 Å, 1 Ce at 2.85 Å and 2 Tl at 3.34 and 3.60 Å. S5 has 1 P at 2.07 Å, 2 Ce at 2.97 and 3.01 Å and 1 Tl at 3.36 Å. S7 has 1 P at 2.06 Å, 1 Ce at 2.87 Å and 2 Tl at 3.09 and 3.17 Å. The shortest Ce–P distance is 3.40 Å and Tl–P 3.44 Å.", "Formation energy: −0.727 eV per atom, from hcp Tl (space group P6_3/mmc), fcc Ce (space group Fm-3m), black P (space group Cmce; measured enthalpies usually start from red P or else from white P, which lies higher) and orthorhombic S₈ (space group Fddd).", "Magnetism: undecided, since the lowest states are too close to rank with confidence. One has opposed spins and no net moment, and the results here are for another, which is ferromagnetic, with a net moment of 1.00 μB per formula unit (μ₀M = 0.039 T). The moments within atomic spheres, whose radii are about 0.4 of each atom's shortest bond and so grow with it, are Ce 0.91 μB.", "No state is clearly lower than this one, of those found from 15 collinear starts. On the structure relaxed from parallel spins, rougher runs with fewer k-points give the states these energies in meV per Ce, by the share of Ce–Ce pairs that are opposed: half at 5.35 Å, none at 7.25 Å and all at 7.66 Å, −0.3; half at 5.35 Å, none at 7.25 Å and none at 7.66 Å, −0.2; half at 5.35 Å, all at 7.25 Å and none at 7.66 Å, −0.2; half at 5.35 Å, all at 7.25 Å and all at 7.66 Å, −0.1; parallel, 0; all at 5.35 Å, none at 7.25 Å and none at 7.66 Å, +0.9. With the full k-points, and relaxed only where that promised a gain, the best other state lies 0.2 meV per Ce lower. That is within these runs' error, and here parallel spins are shown. The list leaves out further states, from +0.3 up.", "Band gap (PBEsol): none, or under 0.05 eV. Its Fermi level lies about 0.2 eV above a gap of about 1.5 eV, with 4 electrons between them for every 48 atoms. The density of states at the Fermi level, averaged over about 0.1 eV, is 0.58 per eV per atom. Its spin polarisation is 100%, in favour of the majority spin. It is a half-metal: the minority spin has a gap of 1.96 eV, with the Fermi level 1.68 eV above the gap's lower edge."]}, "run_times": {"this_calculation": ["The learned potential PET-MAD, first guess at the structure, which DFT may not use (48 atoms): 18 s on 4 vCPUs (AMD EPYC).", "PBEsol single point, 17 runs: from 58 s (48 atoms, 36 k-points, light settings) to 14 min (96 atoms, 18 k-points, spin-polarised, light settings) on 16 vCPUs, summing to 1.7 h.", "PBEsol single point (48 atoms, 36 k-points, spin-polarised, light settings): 3.9 min on 32 vCPUs (Intel Xeon).", "PBEsol relaxation, 4 runs (48 atoms, spin-polarised): from 5.8 min (80 k-points, 2 steps) to 74 min (96 k-points, 2 steps) on 16 vCPUs, summing to 2.0 h.", "PBEsol relaxation (96 atoms, 48 k-points, spin-polarised, 2 steps): 47 min on 32 vCPUs (AMD EPYC).", "PBEsol single point with band energies, 3 runs (48 atoms, 96 k-points, spin-polarised): from 10 min (bands at 33 k-points) to 12 min (bands at 24 k-points) on 32 vCPUs (AMD EPYC), summing to 34 min.", "Together these used 104 vCPU-hours."]}}